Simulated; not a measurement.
{"formula": "Cs2MnS2", "space_group": "Ibam", "property": "effective masses", "method": {"name": "r²SCAN+rVV10 without spin–orbit coupling or phonons, as the bare bands' conductivity masses, averaged over each edge's carriers at 300 K", "program": "The DFT code and BoltzTraP2 26.3.1", "known_error": "We have no test on magnets or on bands as narrow as its holes', whose masses depend strongly on the functional, and whose real carriers often hop as small polarons."}, "notes": ["A carrier's mass is the harmonic mean over directions.", "The distance to the next band is the least at one k-point, among the states within 0.1 eV of the edge.", "The moments are held in their order, which a real crystal may have lost at 300 K. Another order, even of nearly the same energy, can halve or double a heavy mass.", "Coordinates of k are in the reciprocal axes of the conventional cell.", "The remaining notes are on the crystal's structure and ground state.", "Without a U, the gap in r²SCAN+rVV10 of a compound with moments on an open d shell can be several times too narrow.", "r²SCAN+rVV10 can choose the wrong magnetic order, or give one to a crystal that really has none."], "caution": "Some of these results are doubtful; see the notes after them.", "values": {"electron_mass_mₑ": 0.81, "electron_masses_by_direction_mₑ": {"along c": 0.62, "along b": 0.78, "along a": 1.3}, "electron_density_of_states_mass_mₑ": 0.82, "effective_density_of_conduction_states_at_300_K_per_cm3": 1.9e+19, "conduction_bottom_at": "zone-boundary point k = (0, 1, 0)", "distance_to_the_next_conduction_band_of_its_spin_eV": 0.31, "hole_mass_mₑ": 6.8, "hole_masses_by_direction_mₑ": {"along c": 3.1, "along a": 11, "along b": 33}, "hole_density_of_states_mass_mₑ": 8.1, "effective_density_of_valence_states_at_300_K_per_cm3": 5.8e+20, "valence_top_at": "near k = (0, 0, 0.44)", "distance_to_the_next_valence_band_of_its_spin_eV": 0.02}, "structure": {"cell": {"a": 7.318, "b": 13.806, "c": 6.317}, "sites": [["Cs", "8j", 0.1588, 0.3492, 0], ["Mn", "4a", 0, 0, 0.25], ["S", "8j", 0.1763, 0.0945, 0]], "relaxed_in": "r²SCAN+rVV10", "starting_structure": "a calculated one from the Materials Project"}, "ground_state": {"method": "r²SCAN+rVV10", "program": "dft", "energy_above_hull_meV_per_atom": 0, "magnetic_order": "antiferromagnetic"}, "notes_on_the_results": {"notes": ["HSE06 puts the conduction bottom at Γ, so the electrons' masses may differ from these."]}, "run_times": {"this_property": ["r²SCAN+rVV10 single point with band energies, 6 runs (10 atoms, 135 k-points, spin-polarised): from 11 s (bands at 1 k-point) to 55 s (bands at 320 k-points) on 16 vCPUs (AMD EPYC), summing to 3.3 min.", "BoltzTraP2, band interpolation and Boltzmann transport (10 atoms, 10 bands, 319 irreducible k-points): 6 s on 4 vCPUs (AMD EPYC).", "Together these used 53 vCPU-minutes."]}}